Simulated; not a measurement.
{"formula": "BaAg5", "space_group": "F-43m", "property": "Bader charges", "method": {"name": "r²SCAN, with Bader's analysis of the density", "program": "our DFT code", "known_error": "In our tests on over 100 crystals, our DFT code's and VASP's mean charges of an element differed by 0.01 e in the median, and by about 0.3 e at most, in perchlorates, where our DFT code's match a calculation with all the electrons."}, "notes": ["Sites are numbered by element in the order of the structure's list, and are given only where an element's atoms differ by 0.05 e or more.", "A Bader charge is not an oxidation state: in a salt it's usually smaller, and in an alloy it also counts how the atoms share the space.", "Our own script averages the atoms' charges, and gives any maximum of the density on a bond between two like atoms of a non-metal or metalloid to those atoms.", "Electrons between the atoms, as in an electride, count as an atom's unless the density has a maximum there."], "caution": "The crystal's structure or ground state is in some doubt; see the notes after the results.", "values": {"mean_charges_e": {"Ba": 1.22, "Ag": -0.24}, "charges_of_unlike_sites_e": {"Ag1": -0.29, "Ag2": -0.23}, "mean_basin_volumes_Å3": {"Ba": 24.1, "Ag": 21.5}}, "structure": {"cell": {"a": 8.072}, "sites": [["Ba", "4a", 0, 0, 0], ["Ag", "4c", 0.25, 0.25, 0.25], ["Ag", "16e", 0.6238, 0.6238, 0.6238]], "relaxed_in": "r²SCAN", "starting_structure": "a calculated one from the Alexandria database"}, "ground_state": {"method": "r²SCAN", "program": "our DFT code", "energy_above_hull_meV_per_atom": 64, "magnetic_order": "none"}, "notes_on_the_results": {"notes": ["The remaining notes are on the crystal's structure and ground state.", "The crystal lies 64 meV per atom above another structure of this formula, a measured one (COD 1509908) in space group P6/mmm."]}, "run_times": {"this_property": ["Our DFT code, r²SCAN single point with Bader charges (6 atoms, 9×9×9 k-mesh): 25 s on 4 vCPUs (Intel Xeon)."]}}